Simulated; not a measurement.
{"formula": "Li3LaPo3", "space_group": "R-3", "property": "electric field gradients and quadrupole couplings", "method": {"name": "r²SCAN+rVV10", "program": "dft", "known_error": "In our tests on 74 crystals, 83 quadrupole couplings of various elements lay typically 10% from the measured ones, and within 25% four times in five, though small ones can be far off."}, "notes": ["The gradients are for atoms at rest. Vzz is the tensor's principal value of largest size. A coupling is the size of eQVzz/h, for the isotope's tabulated quadrupole moment Q (Stone, IAEA, INDC(NDS)-0833, 2021).", "Spin–orbit coupling is left out, which can move the gradients at and beside Po. In our tests it moved some heavy elements' by next to nothing, and Bi's in Bi₂Se₃ by over half.", "We haven't compared a gradient at Po with measurement, so the known error doesn't cover it.", "The remaining notes are on the crystal's structure and ground state.", "Nearly all the compounds of Po from which the hull is built are copies of like elements' compounds, so a missing competing phase is likelier than usual.", "Without spin–orbit coupling, the gap in r²SCAN+rVV10 of a compound of Pb, Bi or Po can be far wider than the real one, as it is in PbTe and Bi₂Te₃.", "With spin–orbit coupling a gap in r²SCAN+rVV10 is usually too narrow, so it needn't be nearer the real one than the gap without."], "structure": {"cell": {"a": 8.175, "c": 22.822}, "sites": [["Li", "18f", 0.0044, 0.326, 0.1235], ["La", "6c", 0, 0, 0.3339], ["Po", "18f", 0.0022, 0.343, 0.917]], "relaxed_in": "r²SCAN+rVV10", "starting_structure": "a guess, made by putting other elements into another crystal's structure, with its cell estimated from like compounds, by learned potentials and a fit to DFT's volumes"}, "values": {"sites": {"Li": {"Vzz_1e21_V_per_m2": -0.024, "asymmetry": 0.19, "isotope": "7Li", "quadrupole_coupling_size_MHz": 0.023, "highest_NQR_line_MHz": 0.011}, "La": {"Vzz_1e21_V_per_m2": -0.42, "asymmetry": 0.0, "Vzz_axis": "along c", "isotope": "139La", "quadrupole_coupling_size_MHz": 2.09, "highest_NQR_line_MHz": 0.447}, "Po": {"Vzz_1e21_V_per_m2": 6.27, "asymmetry": 0.21}}}, "ground_state": {"method": "r²SCAN+rVV10", "program": "dft", "energy_above_hull_meV_per_atom": 30, "magnetic_order": "none"}, "run_times": {"this_property": ["r²SCAN+rVV10 single point with electric field gradients (14 atoms, 98 k-points): 21 s on 16 vCPUs (Intel Xeon)."]}}